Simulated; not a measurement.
{"formula": "PuClF2", "space_group": "Cmcm", "property": "refractive index and optical absorption", "method": {"name": "r²SCAN by independent particles, moved to HSE06's gap, without excitons, local fields, phonons or spin–orbit coupling", "program": "dft", "known_error": "We have no test on magnets, and in our tests on 54 other crystals with direct gaps over 1.2 eV, it missed the refractive index measured below the gap by 3% on average."}, "notes": ["Spin–orbit coupling, which is left out, splits a partly filled f shell, and may change the gap and this spectrum markedly.", "The onsets share the error of HSE06's gap. We have no test on such magnets, and in our tests on four magnetic dioxides of actinides HSE06 missed the measured gap by 0.3 eV on average.", "Coordinates of k are in the reciprocal axes of the conventional cell.", "The remaining notes are on the crystal's structure and ground state.", "A partly filled 5f shell has several states in r²SCAN, and a calculation can end in one that is up to 0.1 eV per atom above the lowest, with another gap and another ranking of the magnetic orders.", "r²SCAN puts the filled 5f levels of plutonium too high and the empty ones too low, so the real gap may be much wider than r²SCAN's, as it was by 1.5 to 2 eV in our tests of three dioxides.", "r²SCAN can choose the wrong magnetic order, or give one to a crystal that really has none."], "caution": "Some of these results are doubtful; see the notes after them.", "values": {"refractive_index_at_long_wavelengths": 1.76, "electronic_permittivity": 3.09, "refractive_index_at_589_nm": 1.79, "refractive_index_at_589_nm_by_polarisation": {"along a": 1.77, "along b": 1.88, "along c": 1.71}, "birefringence_at_long_wavelengths": 0.147, "birefringence_at_589_nm": 0.176, "abbe_number": 28, "onset_of_direct_absorption_at_1_per_μm_eV": 3.46, "onset_above_band_gap_eV": 0.08, "onset_of_direct_absorption_at_10_per_μm_eV": 3.48, "direct_absorption_at_589_nm_per_μm": 0, "efficiency_of_an_ideal_solar_cell_0.5_μm_thick_by_direct_absorption_percent": 1.3}, "structure": {"cell": {"a": 3.938, "b": 10.127, "c": 7.117}, "sites": [["Pu", "4c", 0, 0.2288, 0.25], ["Cl", "4c", 0, 0.9502, 0.25], ["F", "8f", 0, 0.3182, 0.5673]], "relaxed_in": "r²SCAN", "starting_structure": "a calculated one, made by putting other elements into a structure from the Materials Project or the Crystallography Open Database and relaxing it with the learned potential PET-OMat"}, "ground_state": {"method": "r²SCAN", "program": "dft", "energy_above_hull_meV_per_atom": 5, "magnetic_order": "ferromagnetic", "kind_of_order_is_decided_in_this_method": false}, "notes_on_the_results": {"notes": ["Every transition is moved up by 2.73 eV, which makes the least direct gap 3.46 eV, as in HSE06. The band gap in HSE06 is 3.38 eV, and without phonons nothing is absorbed between the two.", "The transition across r²SCAN's least direct gap, at a point near k = (0.15, 0.34, 0), is weak: its Kane energy 2|p|²/m is 0.01 eV, as a mean over polarisations (0.00 along a, 0.04 along b and 0.00 along c). That is summed over the 2 transitions within about 0.03 eV of the lowest. No transition at that point up to 3.0 eV higher has a mean Kane energy of 1 eV. But absorption is strong just above that gap, so the transition across the least direct gap doesn't describe the edge.", "The polarisations' onsets lie close together: their spread, from where one reaches 1 per μm to where all do, is 0.02 eV.", "Up to 10 eV, the mean ε₂, smoothed by 0.1 eV, has peaks of 1.4 at 3.6 eV, 1.4 at 7.3 eV, 1.4 at 8.1 eV and 1.6 at 9.6 eV.", "The shift exceeds the gap that it corrects, so the strength of the absorption near the edge is uncertain. Where that absorption is strong, the index is uncertain too, even at long wavelengths. In a magnet one shift for all transitions is crude, and those within an ion's own shell, which colour many such crystals, are missing. Its magnetic order, with its orbitals, has less symmetry than the given structure, and so adds to any difference between polarisations. Domains, or warmth, would average that part out. With Pu, spin–orbit coupling could lower the edge by anything from almost nothing to about 1.2 eV, and no value from this spectrum is corrected for that. If p, d or f levels of Pu form a band edge, spin–orbit coupling mixes them, which can brighten a weak or forbidden transition, though not one that parity forbids. r²SCAN misplaces the f levels of Pu, so the transitions from or to them are unreliable.", "The order of its spins splits polarisations that the given structure makes alike, so the spread of the onsets is unsure, and the birefringence may owe something to that order.", "The remaining notes are on the crystal's structure and ground state.", "The ground state's moments on plutonium are the spins alone, without the orbital moments that spin–orbit coupling brings. The real moments on plutonium, and their order, may be quite different, or they may vanish.", "The magnetic order is undecided, since the lowest states are too close to rank with confidence.", "A distortion to a lower symmetry shifts atoms by up to 0.07 Å, which is averaged out in the structure that is given."]}, "run_times": {"this_property": ["HSE06 single point with band energies, 2 runs (8 atoms, 48 k-points, bands at 6 k-points, spin-polarised): 3.0 to 3.2 min each on 16 vCPUs (Intel Xeon).", "PBEsol+U single point, 2 runs (8 atoms, 24 k-points, spin-polarised): 9 to 32 s each on 4 vCPUs (Intel Xeon).", "PBEsol+U search for the lowest filling of the orbitals (8 atoms, 24 k-points, spin-polarised, light settings): 40 s on 4 vCPUs (Intel Xeon).", "r²SCAN single point with independent-particle optics, 2 runs (8 atoms, 280 k-points, spin-polarised): 48 s (1 k-point for the optics, 36 empty bands) and 3.7 min (53 empty bands, k·p interpolation between the k-points) on 16 vCPUs (Intel Xeon).", "Together these used 3.0 vCPU-hours."]}}